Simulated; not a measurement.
{"formula": "TiFeGa2", "space_group": "P4/mmm", "property": "plasma frequency and Fermi velocity", "method": {"name": "r²SCAN", "program": "The DFT code and BoltzTraP2 26.3.1", "known_error": "In our tests on 28 metals, its plasma frequencies missed the measured ones by 13% in the median and were mostly too high, most of all in the magnets Fe and FeSn, at 1.7 and 2.6 times the measured."}, "notes": ["BoltzTraP2 interpolated the bands from 2691 irreducible k-points. The sums over the Fermi surface are at 300 K, without spin–orbit coupling. The plasma frequency is Drude's, unscreened. All electrons are taken to have one mean free path λ, which isn't calculated. Correlations that make electrons heavier are left out.", "These are the figures of the magnetic order that is given, and can change much with that order.", "The remaining notes are on the crystal's structure and ground state.", "r²SCAN puts the magnetic metals Cr, Fe and Co too low in energy beside many of their compounds, so one that has been made can seem unstable, most of all where that element is among its competing phases.", "r²SCAN can give a metal moments that are too large, or that the real one lacks, and can choose the wrong order."], "structure": {"cell": {"a": 3.843, "c": 3.885}, "sites": [["Ti", "1a", 0, 0, 0], ["Fe", "1c", 0.5, 0.5, 0], ["Ga", "2e", 0, 0.5, 0.5]], "relaxed_in": "r²SCAN", "starting_structure": "a calculated one from the Alexandria database"}, "values": {"plasma_frequency_eV": 2.47, "rms_fermi_velocity_1e5_m_per_s": 3.58, "resistivity_times_mean_free_path_1e-16_ohm_m2": 32.2, "lowest_plasma_frequency_eV": 2.45, "highest_plasma_frequency_eV": 2.51, "resistivity_times_mean_free_path_along_best_axis_1e-16_ohm_m2": 30.1, "resistivity_times_mean_free_path_along_worst_axis_1e-16_ohm_m2": 37.4}, "ground_state": {"method": "r²SCAN", "program": "dft", "energy_above_hull_meV_per_atom": 15, "magnetic_order": "antiferromagnetic"}, "notes_on_the_results": {"notes": ["The plasma frequency is 2.45 eV in the ab plane and 2.51 along c, with a root mean square of 2.47. On their own k-mesh, these sums have 0.26 states per eV and atom at the Fermi level.", "The resistivity times λ is 30.1 × 10⁻¹⁶ Ω m² in the ab plane and 37.4 along c, with a harmonic mean of 32.2."]}, "run_times": {"this_property": ["r²SCAN single point with band energies, 12 runs (8 atoms, 9×9×9 k-mesh, spin-polarised): from 12 s (bands at 66 k-points) to 36 s (bands at 320 k-points) on 16 vCPUs, summing to 5.0 min.", "BoltzTraP2, band interpolation and Boltzmann transport, 5 runs (8 atoms, 14 bands): from 6 s (66 irreducible k-points) to 55 s (2,691 irreducible k-points) on 4 vCPUs (Intel Xeon), summing to 97 s.", "Together these used 86 vCPU-minutes."]}}